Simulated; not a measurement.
{"formula": "CuMg3O4", "space_group": "Pm-3m", "property": "magnetic ordering temperature, exchange couplings and magnons", "method": {"name": "r²SCAN linear response, with a classical Monte Carlo", "program": "The DFT code and UppASD 6.0.2"}, "notes": ["These values belong to the calculated collinear order, which may well not be the real one, and another order would have others.", "The spins are turned slightly, with all the electrons free to relax, and the energy is mapped on E = −Σ J e·e over pairs of unit vectors, so a positive J favours parallel spins.", "The model leaves out anisotropy, which can hold a collinear order against a small gain.", "The Curie–Weiss temperature is much rougher than an ordering temperature, and can have the wrong sign where couplings compete.", "A coupling's neighbours are the number of such pairs that an atom of its first site has, on average.", "The remaining notes are on the crystal's structure and ground state.", "Without a U, r²SCAN can turn an insulating oxide or halide with moments into a metal.", "r²SCAN can give a metal moments that are too large, or that the real one lacks, and can choose the wrong order."], "caution": "Some of these results are doubtful; see the notes after them.", "structure": {"cell": {"a": 4.199}, "sites": [["Cu", "1a", 0, 0, 0], ["Mg", "3c", 0, 0.5, 0.5], ["O", "1b", 0.5, 0.5, 0.5], ["O", "3d", 0.5, 0, 0]], "relaxed_in": "r²SCAN", "starting_structure": "a calculated one from the Materials Project"}, "values": {"neel_temperature_K": null, "mean_field_temperature_K": null, "curie_weiss_temperature_K": -20, "model_keeps_the_order": false, "magnon_bandwidth_meV": null, "mean_spins_with_what_they_induce_μB": {"Cu": 0.65}, "chief_couplings": [{"pair": "Cu–Cu", "distance_Å": 4.2, "neighbours": 4, "spins": "parallel", "J_meV": 3.57}, {"pair": "Cu–Cu", "distance_Å": 4.2, "neighbours": 2, "spins": "opposed", "J_meV": 2.61}, {"pair": "Cu–Cu", "distance_Å": 5.94, "neighbours": 8, "spins": "opposed", "J_meV": -3.17}, {"pair": "Cu–Cu", "distance_Å": 5.94, "neighbours": 4, "spins": "parallel", "J_meV": -1.56}, {"pair": "Cu–Cu", "distance_Å": 8.4, "neighbours": 6, "spins": "parallel", "J_meV": -3.57}, {"pair": "Cu–Cu", "distance_Å": 9.39, "neighbours": 8, "spins": "opposed", "J_meV": 1.44}, {"pair": "Cu–Cu", "distance_Å": 9.39, "neighbours": 8, "spins": "parallel", "J_meV": 0.97}, {"pair": "Cu–Cu", "distance_Å": 9.39, "neighbours": 8, "spins": "parallel", "J_meV": 0.09}, {"pair": "Cu–Cu", "distance_Å": 10.29, "neighbours": 24, "spins": "67% opposed", "J_meV": -0.18}, {"pair": "Cu–Cu", "distance_Å": 11.88, "neighbours": 4, "spins": "parallel", "J_meV": 1.11}, {"pair": "Cu–Cu", "distance_Å": 11.88, "neighbours": 8, "spins": "parallel", "J_meV": -0.15}, {"pair": "Cu–Cu", "distance_Å": 12.6, "neighbours": 6, "spins": "33% opposed", "J_meV": 0.93}, {"pair": "Cu–Cu", "distance_Å": 12.6, "neighbours": 24, "spins": "33% opposed", "J_meV": 0.11}]}, "ground_state": {"method": "r²SCAN", "program": "dft", "energy_above_hull_meV_per_atom": 30, "magnetic_order": "antiferromagnetic"}, "notes_on_the_results": {"notes": ["An oxide or a halide without a gap is often a false metal, whose couplings can be far from the real crystal's.", "In this calculation it is a metal.", "All of one atom's couplings add up to: Cu +8.47 meV. In such a sum each counts as positive where it favours this order. The model fades them out between 12 and 24 Å, and each sum is of the faded ones, though the chief couplings are given whole. Couplings that aren't listed change these sums markedly. Pairs that the crystal's symmetry relates have different couplings in this order, which no Heisenberg model on a rigid lattice would give. One cause may be that the order strains the cell, so that the pairs' lengths differ from those listed by up to 0.04 Å. The couplings are therefore averaged, and then add up to: Cu +6.36 meV. In the model, parallel spins lie 5.7 meV per spin above this order, with the structure held.", "Cooled in UppASD, the model ends in a spiral or canted state, 11 meV per spin below this order. That gain is 76.8% of the cooled state's energy. In that state the Cu–Cu pairs at 5.94 Å that are opposed in this order have a mean cosine of 0.00, and the Cu–Cu pairs at 8.40 Å that are parallel in this order have a mean cosine of −0.99. That is for the averaged couplings. With those that were calculated, a small turn lowers this order's energy markedly, so a canted state or another order may lie lower.", "In a classical Monte Carlo (UppASD) the cooled state orders at 77 K, against 105 K in mean field. Since that state isn't the collinear order that was calculated, neither of its temperatures is given as a value. Couplings from small turns may not hold so far from the calculated order, so they suggest only that turning some spins would lower it. In one direction the order has next to no stiffness, so the Monte Carlo's figure depends much on the shape of the sample that was simulated, and isn't given as a value.", "The response is on a k-mesh of 576 points, with a smearing of 0.1 eV.", "A metal's distant couplings converge slowly. In our test on 142 metals of up to 16 atoms, by the force theorem, a k-mesh 1.5 times as fine, with the couplings faded out by 36 Å, changed the mean-field temperature by a median 1%. It changed those stiffnesses and magnon speeds that we would give as values by a median 3%, and one in ten by over 14%, and it reversed the order's stability against small turns in 9 of the metals.", "The remaining notes are on the crystal's structure and ground state.", "In its magnetic order, a distortion strains the crystal by up to 0.3%, which is averaged out in the structure that is given."]}, "run_times": {"this_property": ["r²SCAN single point (16 atoms, 100 k-points, spin-polarised, light settings): 11 s on 4 vCPUs (AMD EPYC).", "r²SCAN single point with exchange couplings (16 atoms, 576 k-points, spin-polarised): 9.6 min on 8 vCPUs (Intel Xeon).", "UppASD, classical Heisenberg Monte Carlo temperature scan with the model's ground state (2 spins and 750 couplings per cell, supercells of some thousands of spins): 22 min on 2 vCPUs (AMD EPYC).", "Together these used 2.0 vCPU-hours."]}}